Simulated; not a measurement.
{"formula": "C6H9KO8", "space_group": "P2_1", "property": "spin–orbit splittings at the band edges", "method": {"name": "r²SCAN with spin–orbit coupling", "program": "dft", "known_error": "In our tests on 11 semiconductors with no atom heavier than tellurium, r²SCAN's split-off energies were typically 5% under the measured ones (in Carrier and Wei, arXiv:cond-mat/0403409), while its gaps are usually too narrow, and its spin splittings have had only one test against measurement (Sakano et al., arXiv:1205.3005)."}, "notes": ["The bands, and so the gap, were made self-consistent with spin–orbit coupling, with no atom moved.", "Coordinates of k are in the reciprocal axes of the conventional cell.", "The remaining notes are on the crystal's structure and ground state.", "The gap in r²SCAN+rVV10 is typically 20 to 30% too narrow, by our tests."], "structure": {"cell": {"a": 4.742, "b": 10.689, "c": 8.313, "beta": 90.95}, "sites": [["K", "2a", 0.1667, -0.0001, 0.2829], ["H", "2a", -0.014, 0.864, 0.8884], ["H", "2a", 0.0549, 0.2488, 0.5184], ["H", "2a", 0.1459, 1, 0.7241], ["H", "2a", 0.136, 0.1603, 0.9317], ["H", "2a", 0.253, 0.7782, 0.0785], ["H", "2a", 0.2708, 0.5968, 0.3298], ["H", "2a", 0.3808, 0.2446, 0.1315], ["H", "2a", 0.3547, 0.5201, 0.0418], ["H", "2a", 0.4216, 0.4152, 0.3943], ["C", "2a", 0.2797, 0.7689, 0.6368], ["C", "2a", 0.3041, 0.9586, 0.8053], ["C", "2a", 0.3777, 0.6505, 0.2369], ["C", "2a", 0.4024, 0.2344, 0.6794], ["C", "2a", 0.4806, 0.8665, 0.7063], ["C", "2a", 0.4793, 0.0622, 0.8827], ["O", "2a", 0.1177, 0.815, 0.5245], ["O", "2a", 0.1686, 0.894, 0.9321], ["O", "2a", 0.1679, 0.722, 0.1572], ["O", "2a", 0.2538, 0.1775, 0.5714], ["O", "2a", 0.2738, 0.6616, 0.6892], ["O", "2a", 0.3085, 0.1321, 0.9894], ["O", "2a", 0.3039, 0.3102, 0.2012], ["O", "2a", 0.3771, 0.3449, 0.7201]], "relaxed_in": "r²SCAN+rVV10", "starting_structure": "a measured one from the Crystallography Open Database"}, "values": {"r²SCAN_gap_without_the_coupling_eV": 5.05, "r²SCAN_gap_with_the_coupling_eV": 5.05, "valence_top_at": "near k = (0.17, 0, 0)", "conduction_bottom_at": "zone-boundary point k = (0.5, 0, −0.5)", "valence_spin_splitting_meV": 1, "conduction_spin_splitting_meV": 0, "conduction_spin_splitting_coefficient_α_eV_Å": "under 0.05"}, "ground_state": {"method": "r²SCAN+rVV10", "program": "dft", "energy_above_hull_meV_per_atom": 153, "magnetic_order": "none"}, "notes_on_the_results": {"notes": ["Without the coupling, neither edge is a threefold level that lies clear of the other bands, so no split-off energy is given.", "Spins at the valence edge: the band's two branches lie 1.2 meV apart. The edge is a valley away from the k-points at which time reversal makes them meet, so it has no linear coefficient.", "Spins at the conduction edge: the band's two branches lie within 1 meV of each other. Near the zone-boundary point k = (0.5, 0, −0.5) they have no splitting that is linear in k, or one with a coefficient under 0.05 eV Å."]}, "run_times": {"this_property": ["r²SCAN single point, 2 runs (48 atoms): 11 s (36 k-points) and 23 s (96 k-points) on 16 vCPUs (AMD EPYC).", "r²SCAN single point with band energies, 2 runs (48 atoms, 36 k-points): 16 s (bands at 28 k-points) and 41 s (bands at 80 k-points) on 16 vCPUs (AMD EPYC).", "r²SCAN+SOC single point with band energies (48 atoms, 36 k-points, with a search for the band edges over many further k-points): 2.1 min on 16 vCPUs (AMD EPYC).", "Together these used 58 vCPU-minutes."]}}